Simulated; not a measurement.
{"material": "amorphous SiO₂/largely crystalline HfO₂ with an oxide layer of 50% Ge and 50% Sr", "family": "dipole layers between amorphous silica and largely crystalline hafnia", "design": {"dopant": "Ge", "codopant": "Sr", "share": 50}, "added_cations_1e14_per_cm2": {"Ge": 3.63, "Sr": 3.63}, "method": "Learned potentials made this structure. NEP89 quenched the two films, and PET-MAD relaxed them, and then, with every mass set to 25 u, melted the middle of the stack at 5000 K, held it at 3200 K for 4.5 ps, cooled it to 1400 K in 9 ps and then to 100 K, and relaxed it. r²SCAN at 500 eV (PAW, Γ point, dipole correction) then relaxed it for up to 12 steps, towards 0.12 eV/Å. Atoms tagged 0 stayed where the potentials put them, and those tagged 2 moved as one body. The undoped stacks' and crystalline oxides' values were calculated beforehand in the DFT code, with the same PAW files. A threshold shift is the vacuum step of a blank, which is the same stack with a layer of HfO₂, less this stack's.", "check_against_measurements": "This method missed its check: for six elements, differences between mean shifts were 0.32 V off, where 0.25 was allowed and predicting no change gives 0.44. That supports a large change's direction, and not its size. The other quantities are unchecked. No measured shift was compared for Ge. Measured with Sr alone, in other stacks: the most negative of five caps of unknown dose (Kirsch et al., Applied Physics Letters, 2008), whose shifts were 0.25 to 0.6 V in size (Sivasubramani et al., VLSI Symposium 2007).", "limits": "There is no silicon channel, gate metal or fixed charge, and the layer was put at the interface by hand. The potentials have no explicit long-range electrostatics. PET-MAD's energies favour large dipoles more than r²SCAN's do, so it probably exaggerates differences between layers. The slab's free faces can set its gap. The melt's height is fixed by an assumed volume for each oxide, which the added thickness mostly repeats.", "note": "This is one small glass. Its step scatters from glass to glass by 0.6 to 1.2 V, depending on the layer, so only the mean of many is a prediction. A state's shares are as the DFT code divides it among the atoms, and another division would give other shares.", "zero_of_the_shifts": "The blank only adds HfO₂ to HfO₂, which should shift nothing, yet its vacuum step lies 0.26 ± 0.05 V from that of the stack with no layer, for an unknown cause. So the zero of these shifts is unsure by about that much, and those from the blank were mostly more negative than the measured ones.", "threshold_shift_of_all_cells_V": {"mean": -0.64, "standard_error": 0.074, "cells": 128, "mean_from_the_stack_with_no_layer": -0.375}, "r2SCAN": {"vacuum_step_hafnia_less_silica_eV": -1.288, "slab_gap_eV": 3.947, "highest_filled_state_shares": {"O": 0.95, "Si": 0.0, "Hf": 0.04, "Ge": 0.0, "Sr": 0.01}, "lowest_empty_state_shares": {"O": 0.59, "Si": 0.03, "Hf": 0.17, "Ge": 0.14, "Sr": 0.07}, "threshold_shift_V": -0.173, "largest_force_left_eV_per_angstrom": 0.094, "dopants": {"Ge": {"effective_coordination_number": 3.93, "oxygen_bond_angstrom": 1.749, "share_of_its_oxygens_on_Si": 0.57, "share_of_its_oxygens_on_Hf": 0.21}, "Sr": {"effective_coordination_number": 5.11, "oxygen_bond_angstrom": 2.533, "share_of_its_oxygens_on_Si": 0.2, "share_of_its_oxygens_on_Hf": 0.8}}, "Si_O_Si_bridges": 41, "oxygens_on_one_Si": 14, "O_O_bonds": 0}, "structure_from_the_learned_potentials": {"cell_angstrom": [10.5, 10.5, 29.0], "elements": "O Si O O O O O O O O O O O Si Si Si O O Si Si O O O O Si Si O Si Si O Si O Si O O O O Si O Si Si O O O Si O O O O O Si O O O O O O O Si O Si O Si O O Si Si Si Si O O O Hf O O Hf Hf O O O O O O O O O O O O Hf O O O Hf O Hf O O O O O O Hf O Hf O O Hf Hf Hf O O Hf O O O Hf Hf O O O O Hf O Hf Hf O Hf O Hf O Hf O O Hf Hf O O O Hf O O O Hf Ge O O O O Sr O Ge Sr O O O O Ge O Sr O Sr O Ge", "tags": "01100111000100001100110111110001100100111000001010010110000111100011001111121122222111212221111211212221112211212222112211212122112221122211121211111111111111111111", "positions_angstrom": [[9.02, 7.674, 5.989], [9.876, 8.082, 10.875], [5.028, 8.233, 11.684], [6.569, 7.898, 8.598], [5.704, 0.952, 7.64], [6.482, 9.588, 13.517], [7.156, 7.434, 15.295], [2.649, 1.772, 9.493], [7.184, 9.766, 6.051], [5.627, 4.313, 5.423], [6.888, 3.154, 7.307], [2.537, 4.384, 10.339], [9.786, 10.264, 5.948], [10.114, 6.482, 6.327], [3.222, 9.884, 6.269], [6.782, 3.162, 5.679], [10.392, 7.868, 15.855], [0.214, 8.965, 20.319], [4.653, 4.762, 6.688], [9.652, 3.538, 5.963], [5.578, 6.077, 10.229], [0.257, 7.911, 9.546], [3.261, 10.345, 7.821], [5.57, 2.428, 9.796], [5.276, 6.615, 11.699], [1.842, 7.903, 9.584], [2.182, 9.52, 9.825], [0.317, 4.222, 13.522], [9.175, 4.836, 8.585], [6.327, 1.685, 5.188], [5.993, 0.391, 6.116], [7.537, 10.13, 10.325], [5.157, 9.554, 12.618], [0.166, 2.249, 5.822], [3.303, 5.57, 6.264], [10.493, 7.078, 11.939], [5.41, 5.811, 7.654], [2.508, 6.942, 6.681], [8.77, 0.775, 12.807], [5.222, 2.022, 11.369], [7.748, 8.812, 9.319], [2.224, 7.022, 8.273], [3.272, 8.268, 6.188], [9.987, 6.098, 7.919], [8.67, 9.215, 6.479], [1.891, 0.118, 5.647], [8.371, 7.739, 10.376], [4.352, 3.371, 7.525], [8.996, 1.733, 10.441], [10.084, 5.055, 5.516], [0.534, 0.724, 6.351], [9.912, 4.389, 9.944], [1.067, 7.062, 5.969], [5.087, 0.415, 11.727], [2.388, 6.997, 10.824], [8.748, 9.251, 8.101], [8.274, 3.358, 5.107], [9.363, 3.619, 7.546], [5.638, 2.512, 8.113], [1.031, 2.428, 11.385], [8.772, 0.306, 11.243], [3.916, 9.487, 13.724], [2.557, 5.544, 11.513], [4.597, 10.316, 5.548], [0.81, 0.624, 7.98], [6.348, 6.304, 8.854], [2.449, 2.815, 10.698], [3.501, 8.113, 14.638], [2.168, 0.381, 8.87], [7.698, 5.417, 8.849], [9.956, 9.701, 11.162], [3.66, 2.479, 11.748], [3.602, 8.1, 18.19], [9.147, 9.156, 18.008], [7.384, 0.741, 19.203], [1.955, 0.862, 23.46], [1.689, 10.217, 19.738], [10.422, 6.022, 19.424], [3.704, 7.261, 23.892], [3.704, 10.068, 23.832], [7.203, 10.07, 23.84], [7.206, 2.011, 23.891], [3.704, 4.819, 23.838], [3.53, 9.16, 20.057], [5.294, 3.842, 18.038], [5.289, 9.344, 18.06], [8.944, 4.865, 21.884], [2.106, 7.652, 14.008], [8.953, 7.586, 22.076], [8.953, 0.864, 23.462], [5.453, 10.113, 21.879], [7.73, 2.352, 14.96], [3.445, 8.395, 16.204], [5.663, 10.29, 19.718], [7.208, 8.87, 20.257], [1.954, 6.113, 23.465], [7.468, 5.87, 19.043], [0.58, 2.82, 14.31], [8.943, 10.114, 21.878], [7.186, 3.658, 20.272], [7.202, 4.821, 23.846], [5.453, 4.865, 21.883], [5.455, 0.864, 23.464], [0.258, 3.572, 20.25], [3.643, 2.833, 18.578], [8.471, 10.119, 15.519], [3.704, 2.009, 23.89], [0.205, 3.45, 22.364], [9.51, 1.297, 14.616], [1.688, 5.184, 19.792], [1.952, 4.861, 21.882], [9.282, 3.749, 18.022], [3.706, 8.699, 22.361], [1.955, 2.334, 22.073], [5.454, 7.586, 22.079], [1.952, 10.11, 21.877], [0.167, 7.333, 13.901], [8.919, 4.731, 19.75], [0.202, 10.068, 23.83], [0.205, 7.261, 23.89], [1.627, 9.305, 17.946], [2.145, 1.401, 18.534], [0.205, 8.698, 22.36], [0.611, 0.036, 14.838], [7.204, 3.454, 22.367], [8.896, 10.005, 19.76], [7.206, 7.262, 23.893], [3.705, 3.45, 22.364], [10.405, 0.915, 19.652], [0.305, 2.399, 18.376], [0.206, 2.01, 23.889], [8.953, 6.115, 23.468], [5.457, 2.336, 22.078], [2.359, 6.546, 18.553], [5.697, 5.048, 19.604], [5.455, 6.114, 23.468], [8.954, 2.338, 22.076], [0.203, 4.819, 23.835], [4.637, 1.44, 19.438], [0.051, 9.665, 16.652], [3.63, 4.032, 20.159], [1.954, 7.584, 22.075], [1.783, 3.921, 18.112], [7.204, 8.703, 22.364], [7.796, 8.93, 14.442], [9.53, 3.874, 12.56], [6.554, 6.325, 12.664], [8.994, 8.33, 13.414], [1.579, 4.898, 12.675], [7.275, 2.392, 17.454], [4.027, 5.686, 12.181], [6.19, 6.252, 14.367], [0.418, 5.843, 16.983], [10.018, 1.347, 16.823], [10.42, 5.42, 14.552], [4.596, 6.929, 14.458], [6.358, 4.62, 14.889], [6.216, 2.922, 14.234], [4.792, 2.211, 14.88], [7.105, 7.806, 17.793], [6.212, 2.766, 12.426], [2.694, 1.322, 14.059], [4.978, 6.728, 18.81], [9.899, 3.072, 11.055]]}, "structure_after_r2SCAN": {"cell_angstrom": [10.5, 10.5, 29.0], "elements": "O Si O O O O O O O O O O O Si Si Si O O Si Si O O O O Si Si O Si Si O Si O Si O O O O Si O Si Si O O O Si O O O O O Si O O O O O O O Si O Si O Si O O Si Si Si Si O O O Hf O O Hf Hf O O O O O O O O O O O O Hf O O O Hf O Hf O O O O O O Hf O Hf O O Hf Hf Hf O O Hf O O O Hf Hf O O O O Hf O Hf Hf O Hf O Hf O Hf O O Hf Hf O O O Hf O O O Hf Ge O O O O Sr O Ge Sr O O O O Ge O Sr O Sr O Ge", "tags": "01100111000100001100110111110001100100111000001010010110000111100011001111121122222111212221111211212221112211212222112211212122112221122211121211111111111111111111", "positions_angstrom": [[9.02, 7.674, 5.989], [9.85, 8.145, 10.848], [4.859, 8.304, 11.63], [6.569, 7.898, 8.598], [5.704, 0.952, 7.64], [6.287, 9.648, 13.477], [7.039, 7.602, 15.308], [2.604, 1.788, 9.498], [7.184, 9.766, 6.051], [5.627, 4.313, 5.423], [6.888, 3.154, 7.307], [2.479, 4.41, 10.355], [9.786, 10.264, 5.948], [10.114, 6.482, 6.327], [3.222, 9.884, 6.269], [6.782, 3.162, 5.679], [10.098, 8.168, 15.772], [-0.452, 9.486, 20.252], [4.653, 4.762, 6.688], [9.652, 3.538, 5.963], [5.576, 6.118, 10.245], [0.238, 7.957, 9.522], [3.261, 10.345, 7.821], [5.541, 2.472, 9.776], [5.183, 6.701, 11.679], [1.822, 7.918, 9.572], [2.178, 9.529, 9.824], [0.196, 4.38, 13.506], [9.175, 4.836, 8.585], [6.327, 1.685, 5.188], [5.993, 0.391, 6.116], [7.495, 10.161, 10.279], [4.994, 9.641, 12.545], [0.166, 2.249, 5.822], [3.303, 5.57, 6.264], [10.431, 7.147, 11.932], [5.41, 5.811, 7.654], [2.508, 6.942, 6.681], [8.633, 0.901, 12.724], [5.142, 2.084, 11.331], [7.725, 8.832, 9.302], [2.224, 7.022, 8.273], [3.272, 8.268, 6.188], [9.987, 6.098, 7.919], [8.67, 9.215, 6.479], [1.891, 0.118, 5.647], [8.354, 7.776, 10.363], [4.352, 3.371, 7.525], [8.985, 1.763, 10.36], [10.084, 5.055, 5.516], [0.534, 0.724, 6.351], [9.917, 4.407, 9.943], [1.067, 7.062, 5.969], [5.038, 0.478, 11.627], [2.339, 7.021, 10.82], [8.748, 9.251, 8.101], [8.274, 3.358, 5.107], [9.363, 3.619, 7.546], [5.638, 2.512, 8.113], [0.979, 2.451, 11.41], [8.713, 0.358, 11.194], [3.734, 9.661, 13.629], [2.494, 5.578, 11.521], [4.597, 10.316, 5.548], [0.81, 0.624, 7.98], [6.348, 6.304, 8.854], [2.385, 2.836, 10.699], [3.279, 8.349, 14.606], [2.168, 0.381, 8.87], [7.698, 5.417, 8.849], [9.916, 9.766, 11.143], [3.589, 2.515, 11.749], [2.946, 8.587, 18.148], [8.566, 9.57, 17.938], [6.735, 1.224, 19.027], [1.259, 1.434, 23.4], [1.05, 10.717, 19.709], [9.71, 6.509, 19.344], [3.008, 7.833, 23.832], [3.008, 10.64, 23.772], [6.506, 10.642, 23.78], [6.509, 2.584, 23.83], [3.008, 5.391, 23.778], [2.865, 9.653, 20.041], [4.587, 4.347, 17.971], [4.593, 9.897, 18.013], [8.248, 5.438, 21.824], [1.953, 7.808, 13.901], [8.257, 8.159, 22.016], [8.257, 1.437, 23.402], [4.756, 10.686, 21.819], [7.518, 2.623, 14.88], [3.034, 8.762, 16.122], [5.008, 10.84, 19.654], [6.534, 9.41, 20.185], [1.258, 6.685, 23.404], [6.8, 6.299, 18.85], [0.449, 3.018, 14.35], [8.247, 10.686, 21.818], [6.489, 4.188, 20.222], [6.506, 5.393, 23.786], [4.757, 5.437, 21.823], [4.759, 1.436, 23.404], [-0.436, 4.086, 20.186], [2.955, 3.354, 18.558], [8.212, 10.345, 15.374], [3.008, 2.581, 23.83], [-0.491, 4.022, 22.304], [9.28, 1.591, 14.543], [0.99, 5.703, 19.726], [1.256, 5.433, 21.822], [8.604, 4.166, 17.942], [3.01, 9.271, 22.301], [1.259, 2.907, 22.013], [4.758, 8.158, 22.019], [1.255, 10.682, 21.817], [0.014, 7.529, 13.87], [8.23, 5.189, 19.678], [-0.494, 10.641, 23.77], [-0.491, 7.833, 23.83], [1.106, 9.767, 17.925], [1.492, 1.887, 18.531], [-0.491, 9.27, 22.3], [0.333, 0.308, 14.866], [6.508, 4.027, 22.307], [8.241, 10.484, 19.66], [6.51, 7.835, 23.833], [3.009, 4.022, 22.304], [9.724, 1.412, 19.599], [-0.351, 2.833, 18.295], [-0.49, 2.582, 23.829], [8.257, 6.687, 23.407], [4.76, 2.909, 22.018], [1.693, 7.021, 18.472], [5.02, 5.551, 19.532], [4.759, 6.686, 23.408], [8.258, 2.91, 22.016], [-0.493, 5.391, 23.775], [3.962, 1.983, 19.443], [-0.442, 9.969, 16.604], [2.945, 4.57, 20.112], [1.258, 8.156, 22.015], [1.09, 4.396, 18.06], [6.508, 9.276, 22.304], [7.651, 9.061, 14.354], [9.443, 3.905, 12.538], [6.413, 6.509, 12.722], [8.83, 8.468, 13.302], [1.495, 4.968, 12.675], [6.553, 2.912, 17.273], [3.965, 5.741, 12.2], [5.99, 6.46, 14.408], [-0.402, 6.132, 16.937], [9.577, 1.7, 16.713], [10.228, 5.611, 14.465], [4.432, 7.203, 14.597], [6.054, 4.804, 14.9], [6.007, 3.126, 14.138], [4.638, 2.379, 14.853], [6.415, 8.334, 17.726], [6.095, 2.899, 12.364], [2.484, 1.445, 14.127], [4.332, 7.259, 18.809], [9.852, 3.087, 11.047]]}, "run_times": ["melt and quench of 2 cells with the learned potential PET-MAD, 64 runs (164 atoms): 3,518 to 6,139 s each on 4 vCPUs (AMD EPYC).", "r²SCAN relaxation, 128 runs (164 atoms): 112 to 991 s each on 16 vCPUs (AMD EPYC, Intel Xeon).", "HSE06 single point, 4 runs (164 atoms): 433 to 729 s each on 16 vCPUs (AMD EPYC, Intel Xeon)."]}